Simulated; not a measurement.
{"formula": "K2TeBr2Cl4", "space_group": "I4/m", "property": "Bader charges", "method": {"name": "r²SCAN+rVV10, with Bader's analysis of the density", "program": "our DFT code", "known_error": "In our tests on over 100 crystals, our DFT code's and VASP's mean charges of an element differed by 0.01 e in the median, and by about 0.3 e at most, in perchlorates, where our DFT code's match a calculation with all the electrons."}, "notes": ["A Bader charge is not an oxidation state: in a salt it's usually smaller, and in an alloy it also counts how the atoms share the space.", "Our own script averages the atoms' charges, and gives any maximum of the density on a bond between two like atoms of a non-metal or metalloid to those atoms.", "The values leave out spin–orbit coupling.", "The remaining notes are on the crystal's structure and ground state.", "The gap of a halide in r²SCAN+rVV10 is typically 25 to 35% too narrow, by our tests.", "With spin–orbit coupling a gap in r²SCAN+rVV10 is usually too narrow, so it needn't be nearer the real one than the gap without."], "structure": {"cell": {"a": 7.058, "c": 10.682}, "sites": [["K", "4d", 0, 0.5, 0.25], ["Te", "2a", 0, 0, 0], ["Br", "4e", 0, 0, 0.2542], ["Cl", "8h", 0.1863, 0.3088, 0]], "relaxed_in": "r²SCAN+rVV10", "starting_structure": "a calculated one, made by putting other elements into a structure from the Materials Project or the Crystallography Open Database and relaxing it with the learned potential PET-OMat"}, "values": {"mean_charges_e": {"K": 0.88, "Te": 1.7, "Br": -0.52, "Cl": -0.6}, "mean_basin_volumes_Å3": {"K": 22.4, "Te": 17.6, "Br": 38.3, "Cl": 31.8}}, "ground_state": {"method": "r²SCAN+rVV10", "program": "our DFT code", "energy_above_hull_meV_per_atom": 4, "magnetic_order": "none"}, "run_times": {"this_property": ["Our DFT code, r²SCAN+rVV10 single point with Bader charges (9 atoms, 144 k-points): 18 s on 4 vCPUs (Intel Xeon)."]}}